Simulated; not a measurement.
{"formula": "La6ZnSb2", "space_group": "P-62m", "property": "a calculation that gave no result", "of": {"calculation": "the spins' linear response", "settings": {"transition": "Curie", "functional": "r2SCAN"}}, "method": {"name": "the spins' linear response, for the crystal as relaxed in r²SCAN+rVV10", "program": "dft"}, "notes": ["The remaining notes are on the crystal's structure and ground state.", "r²SCAN+rVV10 can give a metal moments that are too large, or that the real one lacks, and can choose the wrong order."], "structure": {"cell": {"a": 8.646, "c": 4.518}, "sites": [["La", "3f", 0.4191, 0, 0], ["La", "3g", 0.758, 0, 0.5], ["Zn", "1a", 0, 0, 0], ["Sb", "2d", "1/3", "2/3", 0.5]], "relaxed_in": "r²SCAN+rVV10", "starting_structure": "a calculated one from the Alexandria database"}, "ground_state": {"method": "r²SCAN+rVV10", "program": "dft", "energy_above_hull_meV_per_atom": 25, "magnetic_order": "ferromagnetic"}, "notes_on_the_results": {"notes": ["The calculation in r²SCAN gave no ordering temperature. The response couldn't be completed, as happens where a moment dies on the finer mesh or the state is unstable, so there are no values."]}, "run_times": {"this_calculation": ["r²SCAN single point (9 atoms, 96 k-points, spin-polarised, light settings): 49 s on 4 vCPUs (Intel Xeon).", "r²SCAN single point with exchange couplings, stopped by an error (9 atoms, 396 k-points, spin-polarised): 2.6 min on 16 vCPUs (Intel Xeon).", "Together these used 45 vCPU-minutes."]}}